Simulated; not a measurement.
{"material": "amorphous SiO₂/largely crystalline HfO₂ with an oxide layer of 75% Tb and 25% Pr", "family": "dipole layers between amorphous silica and largely crystalline hafnia", "design": {"dopant": "Pr", "codopant": "Tb", "share": 75}, "added_cations_1e14_per_cm2": {"Pr": 1.81, "Tb": 5.44}, "method": "Learned potentials made this structure. NEP89 quenched the two films, and PET-MAD relaxed them, and then, with every mass set to 25 u, melted the middle of the stack at 5000 K, held it at 3200 K for 4.5 ps, cooled it to 1400 K in 9 ps and then to 100 K, and relaxed it. r²SCAN in our DFT code at 500 eV (PAW, Γ point, dipole correction) then relaxed it for up to 12 steps, towards 0.12 eV/Å. Atoms tagged 0 stayed where the potentials put them, and those tagged 2 moved as one body. The undoped stacks' and crystalline oxides' values were calculated beforehand in our DFT code, with the same PAW files. A threshold shift is the vacuum step of a blank, which is the same stack with a layer of HfO₂, less this stack's. The learned potential is poor for open 4f shells, so it melted La in place of Pr, and only the DFT relaxation tells the two apart. There Pr is trivalent, with its 4f electrons held in the core, so their levels are left out of the gap. The learned potential is poor for open 4f shells, so it melted Y in place of Tb, and only the DFT relaxation tells the two apart. There Tb is trivalent, with its 4f electrons held in the core, so their levels are left out of the gap.", "check_against_measurements": "This method missed its check: for six elements, differences between mean shifts were 0.32 V off, where 0.25 was allowed and predicting no change gives 0.44. That supports a large change's direction, and not its size. The other quantities are unchecked. No measured shift was compared for Pr. No measured shift was compared for Tb.", "limits": "There is no silicon channel, gate metal or fixed charge, and the layer was put at the interface by hand. The potentials have no explicit long-range electrostatics. PET-MAD's energies favour large dipoles more than r²SCAN's do, so it probably exaggerates differences between layers. The slab's free faces can set its gap. The melt's height is fixed by an assumed volume for each oxide, which the added thickness mostly repeats.", "note": "This is one small glass. Its step scatters from glass to glass by 0.6 to 1.2 V, depending on the layer, so only the mean of many is a prediction. A state's shares are as our DFT code divides it among the atoms, and another division would give other shares.", "caution": "Some of these results are doubtful; see the notes after them.", "zero_of_the_shifts": "The blank only adds HfO₂ to HfO₂, which should shift nothing, yet its vacuum step lies 0.26 ± 0.05 V from that of the stack with no layer, for an unknown cause. So the zero of these shifts is unsure by about that much, and those from the blank were mostly more negative than the measured ones.", "threshold_shift_of_all_cells_V": {"mean": -0.464, "standard_error": 0.074, "cells": 128, "mean_from_the_stack_with_no_layer": -0.199}, "r2SCAN": {"vacuum_step_hafnia_less_silica_eV": -1.272, "slab_gap_eV": 4.151, "highest_filled_state_shares": {"Si": 0.0, "O": 0.95, "Hf": 0.03, "Tb": 0.02, "Pr": 0.01}, "lowest_empty_state_shares": {"Si": 0.0, "O": 0.41, "Hf": 0.59, "Tb": 0.0, "Pr": 0.0}, "threshold_shift_V": -0.56, "largest_force_left_eV_per_angstrom": 0.103, "dopants": {"Pr": {"effective_coordination_number": 4.35, "oxygen_bond_angstrom": 2.364, "share_of_its_oxygens_on_Si": 0.44, "share_of_its_oxygens_on_Hf": 0.56}, "Tb": {"effective_coordination_number": 5.24, "oxygen_bond_angstrom": 2.282, "share_of_its_oxygens_on_Si": 0.32, "share_of_its_oxygens_on_Hf": 0.76}}, "Si_O_Si_bridges": 41, "oxygens_on_one_Si": 14, "O_O_bonds": 0}, "structure_from_the_learned_potentials": {"cell_angstrom": [10.5, 10.5, 30.0], "elements": "Si O O O O Si O Si O O O O O O O O Si O O O O Si Si O Si Si Si Si O O O O O O O O O Si O O O Si Si O O O Si O Si Si Si Si O O Si O O O O O O O Si Si O O Si Si O Si O O Hf O O O Hf O O Hf O Hf Hf Hf O O O Hf Hf Hf O O O O O O O O O O O Hf O Hf Hf O O O Hf Hf O Hf O Hf O O O O O Hf Hf O O O O O Hf O O O O Hf Hf O Hf O O O O O O O Hf Hf Tb O O O O O Tb Tb Tb O O O O O Tb Pr Pr O O Tb", "tags": "11111001100110100000000001110111011111111100100110011011011010110000000121211111112121121212121212212222112111111121222221222111221221112222122211111111111111111111", "positions_angstrom": [[1.99, 10.367, 14.202], [3.131, 3.883, 13.735], [8.725, 8.811, 13.076], [1.882, 6.146, 12.697], [4.334, 0.187, 10.793], [8.188, 0.898, 7.136], [1.486, 5.811, 5.487], [2.889, 0.686, 11.355], [0.969, 9.167, 14.473], [5.612, 6.841, 7.483], [10.018, 4.666, 8.746], [7.958, 1.27, 11.352], [9.187, 4.448, 13.915], [2.063, 1.444, 8.107], [8.87, 9.095, 10.547], [3.98, 1.221, 6.158], [5.26, 0.381, 6.729], [0.76, 6.857, 7.802], [5.217, 0.581, 8.329], [10.128, 4.132, 6.24], [8.543, 2.496, 7.462], [6.962, 6.324, 8.282], [1.515, 7.2, 6.396], [6.756, 0.891, 6.324], [4.861, 9.972, 9.438], [0.815, 6.42, 11.544], [9.535, 1.458, 11.241], [8.23, 8.323, 14.56], [9.312, 0.175, 6.161], [3.074, 2.276, 11.658], [6.162, 6.492, 11.9], [5.059, 2.212, 13.544], [3.102, 7.544, 6.61], [0.422, 8.013, 11.629], [3.414, 10.134, 15.013], [2.539, 10.426, 12.693], [6.284, 9.424, 10.055], [9.079, 4.361, 12.325], [1.867, 0.137, 10.244], [10.25, 1.478, 9.747], [6.432, 5.449, 9.584], [3.411, 9.028, 16.206], [1.259, 4.335, 6.2], [4.125, 8.691, 8.744], [1.431, 5.914, 10.101], [7.865, 5.227, 7.416], [2.407, 1.551, 6.476], [5.592, 8.907, 12.834], [5.793, 7.38, 13.189], [0.943, 5.465, 8.623], [9.067, 4.085, 7.495], [7.753, 9.161, 9.422], [9.969, 9.72, 17.053], [0.387, 9.993, 8.026], [9.775, 9.118, 11.876], [10.246, 0.189, 12.046], [1.448, 0.438, 5.781], [9.388, 7.464, 15.306], [4.894, 8.774, 16.73], [7.754, 7.709, 8.715], [9.924, 2.903, 12.014], [8.077, 10.421, 8.481], [6.271, 5.067, 11.164], [4.107, 3.162, 12.622], [0.643, 8.482, 5.843], [5.111, 9.277, 6.404], [0.287, 9.986, 6.403], [4.492, 8.036, 7.288], [2.027, 2.975, 5.743], [0.948, 0.635, 9.027], [1.867, 4.512, 7.703], [9.92, 5.579, 11.672], [8.49, 9.632, 22.975], [0.487, 6.62, 17.43], [4.609, 9.625, 24.461], [3.437, 2.647, 20.866], [9.804, 0.794, 20.274], [3.046, 7.931, 19.004], [8.849, 1.265, 18.538], [0.505, 8.265, 16.258], [1.067, 3.913, 19.377], [4.635, 7.867, 20.278], [0.655, 0.87, 24.072], [2.765, 5.871, 14.496], [7.375, 0.883, 22.692], [3.764, 6.02, 20.816], [0.609, 9.421, 20.214], [5.907, 0.878, 24.085], [9.936, 4.521, 20.322], [3.247, 6.116, 22.981], [5.983, 9.338, 20.203], [1.8, 9.618, 24.499], [3.706, 4.231, 18.743], [4.609, 6.12, 24.462], [8.57, 6.121, 20.819], [1.802, 6.115, 24.499], [0.58, 6.322, 20.285], [7.055, 6.132, 24.513], [1.804, 2.617, 24.498], [2.15, 9.616, 17.158], [4.659, 4.375, 22.497], [0.658, 7.868, 24.076], [4.656, 0.873, 22.5], [0.656, 4.368, 24.075], [2.283, 9.803, 19.223], [10.058, 3.012, 16.036], [4.612, 2.627, 24.454], [6.035, 2.443, 20.499], [7.214, 2.692, 18.743], [9.802, 7.898, 20.398], [9.023, 2.658, 20.793], [5.137, 0.633, 20.317], [7.481, 6.028, 16.849], [2.532, 2.578, 18.969], [9.902, 0.882, 22.488], [1.094, 5.142, 15.22], [9.907, 7.877, 22.492], [4.66, 7.868, 22.503], [9.86, 9.632, 24.446], [5.906, 4.378, 24.087], [8.493, 6.131, 22.981], [7.007, 7.226, 14.32], [7.378, 7.88, 22.695], [7.055, 2.629, 24.507], [7.052, 9.629, 24.504], [8.59, 7.876, 18.825], [4.796, 4.19, 20.442], [8.691, 9.72, 20.852], [2.129, 0.868, 22.684], [9.861, 6.126, 24.454], [6.289, 0.871, 18.609], [8.491, 2.632, 22.976], [3.245, 9.619, 22.982], [7.594, 9.605, 15.289], [7.526, 6.134, 18.825], [4.987, 4.133, 11.61], [9.904, 4.38, 22.491], [2.133, 7.867, 22.691], [7.377, 4.385, 22.696], [2.129, 4.368, 22.686], [1.016, 1.124, 19.116], [9.863, 2.628, 24.448], [5.908, 7.875, 24.09], [3.245, 2.62, 22.977], [5.502, 6.682, 16.268], [3.645, 0.795, 18.96], [4.602, 6.739, 14.043], [1.291, 1.239, 14.699], [3.495, 9.621, 20.88], [5.702, 6.995, 18.76], [4.372, 3.018, 16.003], [2.114, 5.923, 18.776], [0.359, 1.256, 16.87], [6.514, 4.567, 19.554], [4.027, 5.11, 16.027], [6.225, 3.063, 17.099], [7.608, 4.283, 11.666], [2.489, 2.4, 16.986], [9.538, 5.172, 16.238], [7.51, 9.713, 17.741], [6.444, 0.376, 12.79], [2.68, 7.59, 15.806], [8.892, 4.477, 18.575], [0.664, 3.273, 14.187]]}, "structure_after_r2SCAN": {"cell_angstrom": [10.5, 10.5, 30.0], "elements": "Si O O O O Si O Si O O O O O O O O Si O O O O Si Si O Si Si Si Si O O O O O O O O O Si O O O Si Si O O O Si O Si Si Si Si O O Si O O O O O O O Si Si O O Si Si O Si O O Hf O O O Hf O O Hf O Hf Hf Hf O O O Hf Hf Hf O O O O O O O O O O O Hf O Hf Hf O O O Hf Hf O Hf O Hf O O O O O Hf Hf O O O O O Hf O O O O Hf Hf O Hf O O O O O O O Hf Hf Tb O O O O O Tb Tb Tb O O O O O Tb Pr Pr O O Tb", "tags": "11111001100110100000000001110111011111111100100110011011011010110000000121211111112121121212121212212222112111111121222221222111221221112222122211111111111111111111", "positions_angstrom": [[2.084, 10.182, 14.134], [3.296, 3.784, 13.74], [8.808, 8.692, 13.001], [2.033, 6.139, 12.642], [4.349, 0.172, 10.777], [8.188, 0.898, 7.136], [1.486, 5.811, 5.487], [2.919, 0.616, 11.35], [1.072, 8.976, 14.41], [5.612, 6.841, 7.483], [10.018, 4.666, 8.746], [7.988, 1.18, 11.476], [9.209, 4.289, 13.898], [2.063, 1.444, 8.107], [8.922, 9.084, 10.494], [3.98, 1.221, 6.158], [5.26, 0.381, 6.729], [0.76, 6.857, 7.802], [5.217, 0.581, 8.329], [10.128, 4.132, 6.24], [8.543, 2.496, 7.462], [6.962, 6.324, 8.282], [1.515, 7.2, 6.396], [6.756, 0.891, 6.324], [4.861, 9.972, 9.438], [0.915, 6.38, 11.531], [9.548, 1.38, 11.257], [8.341, 8.194, 14.477], [9.312, 0.175, 6.161], [3.104, 2.192, 11.738], [6.239, 6.421, 11.868], [5.178, 2.082, 13.55], [3.102, 7.544, 6.61], [0.494, 7.962, 11.552], [3.52, 9.963, 14.927], [2.579, 10.247, 12.618], [6.283, 9.391, 10.021], [9.157, 4.285, 12.306], [1.871, 0.138, 10.233], [10.224, 1.439, 9.747], [6.434, 5.407, 9.554], [3.538, 8.864, 16.121], [1.259, 4.335, 6.2], [4.125, 8.691, 8.744], [1.49, 5.869, 10.083], [7.865, 5.227, 7.416], [2.407, 1.551, 6.476], [5.673, 8.84, 12.825], [5.867, 7.309, 13.152], [0.943, 5.465, 8.623], [9.067, 4.085, 7.495], [7.754, 9.16, 9.418], [10.1, 9.489, 17.002], [0.387, 9.993, 8.026], [9.844, 9.056, 11.805], [10.305, 0.12, 12.034], [1.448, 0.438, 5.781], [9.47, 7.332, 15.241], [5.03, 8.623, 16.635], [7.754, 7.709, 8.715], [9.996, 2.829, 11.98], [8.077, 10.421, 8.481], [6.344, 4.998, 11.13], [4.237, 3.036, 12.619], [0.643, 8.482, 5.843], [5.111, 9.277, 6.404], [0.287, 9.986, 6.403], [4.492, 8.036, 7.288], [2.027, 2.975, 5.743], [0.948, 0.635, 9.027], [1.867, 4.512, 7.703], [10.054, 5.507, 11.745], [8.703, 9.323, 22.848], [0.623, 6.395, 17.312], [4.822, 9.316, 24.334], [3.612, 2.351, 20.753], [9.97, 0.49, 20.161], [3.208, 7.655, 18.868], [9.024, 0.998, 18.423], [0.627, 8.051, 16.177], [1.244, 3.63, 19.22], [4.789, 7.572, 20.147], [0.868, 0.562, 23.945], [2.87, 5.744, 14.425], [7.588, 0.574, 22.564], [3.95, 5.717, 20.678], [0.772, 9.119, 20.084], [6.119, 0.569, 23.958], [10.123, 4.232, 20.18], [3.46, 5.807, 22.854], [6.147, 9.035, 20.053], [2.013, 9.309, 24.372], [3.927, 3.877, 18.585], [4.822, 5.811, 24.335], [8.761, 5.826, 20.693], [2.014, 5.807, 24.372], [0.768, 6.02, 20.107], [7.267, 5.823, 24.386], [2.017, 2.308, 24.371], [2.276, 9.424, 17.076], [4.872, 4.067, 22.37], [0.87, 7.56, 23.949], [4.868, 0.564, 22.373], [0.869, 4.06, 23.948], [2.451, 9.526, 19.126], [10.186, 2.799, 15.914], [4.825, 2.319, 24.327], [6.203, 2.158, 20.387], [7.388, 2.424, 18.64], [9.99, 7.585, 20.263], [9.211, 2.364, 20.672], [5.318, 0.342, 20.185], [7.597, 5.785, 16.743], [2.698, 2.281, 18.875], [10.115, 0.574, 22.361], [1.18, 4.984, 15.075], [10.119, 7.568, 22.365], [4.872, 7.559, 22.376], [10.072, 9.323, 24.319], [6.119, 4.069, 23.96], [8.705, 5.823, 22.853], [7.09, 7.14, 14.281], [7.59, 7.571, 22.568], [7.268, 2.32, 24.38], [7.265, 9.32, 24.377], [8.742, 7.59, 18.715], [4.973, 3.891, 20.315], [8.87, 9.417, 20.723], [2.341, 0.559, 22.557], [10.074, 5.817, 24.326], [6.472, 0.605, 18.509], [8.703, 2.324, 22.849], [3.458, 9.31, 22.855], [7.731, 9.524, 15.182], [7.678, 5.855, 18.705], [5.099, 4.02, 11.612], [10.117, 4.071, 22.364], [2.346, 7.558, 22.564], [7.59, 4.076, 22.569], [2.342, 4.059, 22.558], [1.188, 0.845, 19.057], [10.076, 2.319, 24.321], [6.121, 7.567, 23.962], [3.458, 2.311, 22.85], [5.615, 6.512, 16.216], [3.816, 0.509, 18.839], [4.713, 6.591, 14.006], [1.39, 1.049, 14.631], [3.676, 9.325, 20.761], [5.852, 6.712, 18.627], [4.475, 2.903, 15.989], [2.31, 5.628, 18.541], [0.496, 1.046, 16.792], [6.701, 4.289, 19.47], [4.049, 5.005, 16.071], [6.402, 2.826, 17.0], [7.722, 4.254, 11.575], [2.602, 2.145, 16.895], [9.636, 4.946, 16.119], [7.726, 9.454, 17.663], [6.672, 0.266, 13.125], [2.799, 7.43, 15.737], [9.056, 4.207, 18.446], [0.782, 3.087, 14.067]]}, "notes_on_the_results": {"known_limit": "Where our DFT code holds a lanthanide's 4f shell in the core, it uses pslibrary's PAW files with an added f projector. That projector was set by agreement with VASP, so a repeat in VASP isn't wholly independent. "}, "run_times": ["melt and quench of 2 cells with the learned potential PET-MAD, 64 runs (164 atoms): 2,642 to 5,636 s each on 4 vCPUs (AMD EPYC, Intel Xeon).", "r²SCAN relaxation in our DFT code, 128 runs (164 atoms): 145 to 1,518 s each on 16 vCPUs (AMD EPYC, Intel Xeon).", "HSE06 single point in our DFT code, 4 runs (164 atoms): 459 to 726 s each on 16 vCPUs (AMD EPYC)."]}